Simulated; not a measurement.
{"formula": "AgI3O8", "space_group": "Pnc2", "property": "point defect", "of": {"defect": "interstitial H"}, "method": {"name": "HSE06 supercell at one k-point, with the atoms held where r²SCAN left them after a search in PBEsol, and corrected for its size", "program": "VASP 6.6.1, with our DFT code for the band gap and the permittivities, and pydefect 0.10.1 for the correction"}, "notes": ["Charges from +1 to −1 were calculated, in a supercell of 96 atoms whose images lie 11.6 Å apart. There, at one mean-value k-point, away from Γ, VASP relaxed twelve defect structures with PBEsol, and then, with r²SCAN, the best at each charge that the defect held. A relaxation stops, often at its first step in the second functional, once it is predicted to gain under 4 meV more in the first or 8 meV in the second, and that gain is counted. One that runs out of steps may have up to 50 meV left. The size correction (after Kumagai and Oba) uses a static permittivity of 8 to 22 by axis.", "Only its likeliest places were calculated, so a lower one may have been missed. Only the nearest neighbours are listed, so longer bonds may be left out.", "The remaining notes are on the crystal's structure and ground state.", "r²SCAN puts Cu's and Ag's filled d levels too high, so such a compound's gap is typically 0.8 to 1.5 eV too narrow, and can close.", "With spin–orbit coupling a gap in r²SCAN is usually too narrow, so it needn't be nearer the real one than the gap without."], "caution": "Some of these results are doubtful; see the notes after them.", "structure": {"cell": {"a": 8.19, "b": 8.168, "c": 11.74}, "sites": [["Ag", "2a", 0, 0, 0], ["Ag", "2b", 0.5, 0, 0.028], ["I", "2a", 0, 0, 0.5731], ["I", "2b", 0.5, 0, 0.4507], ["I", "4c", 0.2542, 0.2192, 0.8221], ["I", "4c", 0.2717, 0.7445, 0.705], ["O", "4c", 0.0526, 0.1655, 0.67], ["O", "4c", 0.079, 0.2454, 0.4124], ["O", "4c", 0.2348, 0.5689, 0.6152], ["O", "4c", 0.2336, 0.5903, 0.0877], ["O", "4c", 0.2755, 0.0031, 0.8461], ["O", "4c", 0.3331, 0.5445, 0.8531], ["O", "4c", 0.4188, 0.2387, 0.4379], ["O", "4c", 0.4876, 0.7382, 0.1822]], "relaxed_in": "r²SCAN", "starting_structure": "a measured one from the Crystallography Open Database"}, "values": {"host_band_gap_eV": 3.73, "stable_charges": [1, -1], "transition_levels": [{"charges": "+1/-1", "above_valence_band_eV": 2.08, "below_conduction_band_eV": 1.65}]}, "ground_state": {"method": "r²SCAN", "program": "our DFT code", "energy_above_hull_meV_per_atom": 0, "magnetic_order": "none"}, "notes_on_the_results": {"notes": ["VASP then ran HSE06 on three of the defect's structures and on the perfect cell, with the atoms held. Those are the states that were stable in r²SCAN or might become so, and the hybrid hasn't tested any other charge. The valence-band top is the perfect cell's highest level, moved by r²SCAN's step from its k-point to the true top, and the gap of 3.7 eV is HSE06's by our DFT code. These values leave out spin–orbit coupling, which narrows the ground state's gap by 0.22 eV.", "As the Fermi level rises through the gap, the defect's charge goes from +1 to −1. (+1/−1) lies 2.08 eV above the valence-band top and 1.65 eV below the conduction-band bottom. It takes more than one electron at once (negative U), and there the charge 0 lies 0.66 eV higher.", "Counting from the valence-band top, the study from r²SCAN's energies, in the same gap, has (+1/−1) at 2.02 eV.", "At a charge of +1, it has 1 O at 0.97 Å. At a charge of −1, it has 1 O at 0.99 Å, and one O atom has moved 1.3 Å away from it.", "At a charge of −1, HSE06 leaves a force of 0.8 eV/Å, net of any in the perfect cell, on an atom, so that state might gain up to some tenths of an eV by relaxing.", "At a charge of −1 at least one starting structure didn't settle, or rearranged the whole cell, and is left out.", "HSE06 often makes so wide a gap too narrow, by a few tenths of an eV or, in the widest, by over 2 eV, so levels may lie further from one edge or both than is given, and one just inside the true gap may be missed.", "The remaining notes are on the crystal's structure and ground state.", "The ground state's band edges weren't searched for again with spin–orbit coupling, so its gap with that may be too wide."], "on_the_method": {"known_error": "This sort of defect wasn't checked systematically, but donors' levels deeper than 0.1 eV were 0.3 eV from measured ones on average, and anion vacancies' 0.5 eV."}}, "run_times": {"this_property": ["Our DFT code, r²SCAN single point (48 atoms, 18 k-points): 40 s on 4 vCPUs (AMD EPYC).", "Our DFT code, HSE06 single point with band energies (48 atoms, 18 k-points, bands at 2 k-points): 9.1 min on 32 vCPUs (AMD EPYC).", "Our DFT code, r²SCAN single point with band energies (48 atoms, 24 k-points, bands at 4 k-points): 23 s on 16 vCPUs (AMD EPYC).", "Our DFT code, r²SCAN DFPT Γ-point phonons, permittivity and Born charges with their ground state (48 atoms, 24 k-points, further k-points of its own for the field's response): 8.5 min on 16 vCPUs (AMD EPYC).", "pydefect, finite-size charge corrections, 14 runs: 2 to 3 s each on 4 vCPUs, summing to 31 s.", "Its runs, timed or not, include those on the perfect crystal, and the semilocal search for the defect's structures."]}}